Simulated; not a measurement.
{"formula": "SrCuMnTe3", "space_group": "Cmcm", "property": "band gap", "method": {"name": "HSE06, without phonons or spin–orbit coupling", "program": "dft", "known_error": "In our tests HSE06 left no gap in two magnets that are measured to have one of about 1 eV or more."}, "notes": ["The calculation keeps the crystal's symmetry, so it could miss a gap that needs orbitals or charges to order, or atoms to pair.", "The remaining notes are on the crystal's structure and ground state.", "r²SCAN+rVV10 can give a metal moments that are too large, or that the real one lacks, and can choose the wrong order."], "values": {"band_gap_eV": 0.0}, "structure": {"cell": {"a": 4.226, "b": 13.844, "c": 10.757}, "sites": [["Sr", "4c", 0, 0.2422, 0.25], ["Cu", "4c", 0, 0.5404, 0.25], ["Mn", "4a", 0, 0, 0], ["Te", "4c", 0, 0.9326, 0.25], ["Te", "8f", 0, 0.3619, 0.5441]], "relaxed_in": "r²SCAN+rVV10", "starting_structure": "a calculated one from the Alexandria database"}, "ground_state": {"method": "r²SCAN+rVV10", "program": "dft", "energy_above_hull_meV_per_atom": 73, "band_gap_eV": 0.0, "band_gap_with_spin_orbit_eV": 0.0, "magnetic_order": "ferromagnetic"}, "notes_on_the_results": {"notes": ["It isn't counted as a half-metal in HSE06: the minority spin has a gap of 1.35 eV, but the Fermi level lies at or beyond its lower edge."]}, "run_times": {"this_property": ["HSE06 single point with band energies (12 atoms, 81 k-points, bands at 8 k-points, spin-polarised): 67 s on 16 vCPUs (AMD EPYC).", "HSE06 single point with band energies (12 atoms, 81 k-points, bands at 8 k-points, spin-polarised): 1.8 min on 32 vCPUs (Intel Xeon).", "PBEsol+U single point, 2 runs (12 atoms, 12 k-points, spin-polarised): 5 to 6 s each on 4 vCPUs (AMD EPYC).", "PBEsol+U search for the lowest filling of the orbitals (12 atoms, 12 k-points, spin-polarised, light settings): 19 s on 4 vCPUs (Intel Xeon).", "Together these used 77 vCPU-minutes."]}}